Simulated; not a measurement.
{"formula": "Cs2CeIn2As4", "space_group": "C2/m", "property": "spin–orbit splittings at the band edges", "method": {"name": "r²SCAN with spin–orbit coupling", "program": "dft", "known_error": "In our tests on 11 semiconductors with no atom heavier than tellurium, r²SCAN's split-off energies were typically 5% under the measured ones (in Carrier and Wei, arXiv:cond-mat/0403409), while its gaps are usually too narrow, and its spin splittings have had only one test against measurement (Sakano et al., arXiv:1205.3005)."}, "notes": ["The bands, and so the gap, were made self-consistent with spin–orbit coupling, with no atom moved.", "The crystal has an inversion, which with time reversal keeps every level twofold, so no band's spins are split.", "Coordinates of k are in the reciprocal axes of the conventional cell.", "The remaining notes are on the crystal's structure and ground state.", "r²SCAN leaves the 4f electron of trivalent Ce at the Fermi level, which can make an insulator a metal. A partly filled 4f shell has several states in r²SCAN, and a calculation can end in one that is up to 0.1 eV per atom above the lowest."], "caution": "The crystal's structure or ground state is in some doubt; see the notes after the results.", "structure": {"cell": {"a": 16.13, "b": 4.332, "c": 8.568, "beta": 107.11}, "sites": [["Cs", "4i", 0.1298, 0, 0.553], ["Ce", "2a", 0, 0, 0], ["In", "4i", 0.3328, 0, 0.0296], ["As", "4i", 0.1989, 0, 0.1681], ["As", "4i", 0.4907, 0, 0.2242]], "relaxed_in": "r²SCAN+rVV10", "starting_structure": "a calculated one from the Alexandria database"}, "values": {"r²SCAN_gap_without_the_coupling_eV": 0.64, "r²SCAN_gap_with_the_coupling_eV": 0.58, "valence_top_at": "near k = (0.04, 0.21, 0)", "conduction_bottom_at": "near k = (0.33, 0, −0.17)", "valence_spin_splitting_meV": 0, "valence_spin_splitting_coefficient_α_eV_Å": 0, "conduction_spin_splitting_meV": 0, "conduction_spin_splitting_coefficient_α_eV_Å": 0}, "ground_state": {"method": "r²SCAN+rVV10", "program": "dft", "energy_above_hull_meV_per_atom": 5, "magnetic_order": "none"}, "notes_on_the_results": {"notes": ["Without the coupling, the conduction edge at Γ has three levels within 248 meV. With it, the second pair of levels there lies 210 meV higher than the first, and the third 355 meV higher. The closest fit to one threefold level has a split-off energy of 218 meV. That doesn't count as a value, since they may be unrelated f levels of Ce.", "Without the coupling, the valence edge isn't a threefold level that lies clear of the other bands, so it gets no split-off energy.", "The remaining notes are on the crystal's structure and ground state.", "At its size, the gap in r²SCAN+rVV10 is typically 20 to 40% too narrow, by our tests, and can be under half the real one.", "Its Ce comes out tetravalent, with no moment, which is doubtful in a compound without N, O, F or Cl: in our tests Ce was trivalent in all 30 such compounds that had a gap and a measured structure, though most of their formulas ask for that. So the real crystal, if it exists, may have moments on Ce, and then a narrower gap or none, whatever the method's usual error."]}, "run_times": {"this_property": ["r²SCAN single point, 2 runs (9 atoms): 5 s (36 k-points) and 24 s (144 k-points) on 4 vCPUs (AMD EPYC).", "r²SCAN single point with band energies (9 atoms, 96 k-points, bands at 139 k-points): 26 s on 16 vCPUs (Intel Xeon).", "r²SCAN single point with band energies, 2 runs (9 atoms, 96 k-points): 13 s (bands at 10 k-points) and 26 s (bands at 34 k-points) on 4 vCPUs.", "r²SCAN+SOC single point with band energies (9 atoms, 60 k-points, with a search for the band edges over many further k-points): 21 s on 16 vCPUs (AMD EPYC).", "Together these used 17 vCPU-minutes."]}}